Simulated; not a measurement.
{"formula": "Hf2Ti3In3", "space_group": "Immm", "property": "relaxed structure and formation energy", "method": {"name": "r²SCAN", "program": "dft", "known_error": "On alloys and other crystals with few anions or none in our tests, it missed measured formation enthalpies by 0.05 eV per atom and volumes by 1.5% on average. Its competing phases and elements may have used any of our builds. Put on one zero, their energies agreed within 0.13 meV per atom in nine of ten, but about one magnetic run in fifty ended in another state."}, "notes": ["A learned potential took the relaxation's first steps, and DFT finished it. No distortion of lower symmetry was looked for, except any that an order of spins or orbitals brings, so the crystal may be unstable against one.", "The values with spin–orbit coupling rest on a further run, with no atom moved and the spins started along c. All the others leave it out.", "The hull is built from a list of measured and predicted phases of these elements, in the same method. Most of those were relaxed by a learned potential and then loosely by DFT, which in a few left the potential's cell as it was.", "In our tests the cohesive energies of 22 transition metals missed by 0.4 eV per atom on average, and a compound carries its elements' errors in proportion.", "The states at the Fermi level are averaged over about 0.1 eV.", "A label such as Ti1 counts that element's sites, in the structure's order.", "The formation energy is relative to hcp Hf, ω-Ti (lower in r²SCAN than its usual form) and tetragonal In.", "Our list of phases has no other structure of this formula, so none was compared.", "r²SCAN can give a metal moments that are too large, or that the real one lacks, and can choose the wrong order."], "structure": {"cell": {"a": 4.301, "b": 4.225, "c": 17.641}, "sites": [["Hf", "4i", 0, 0, 0.2459], ["Ti", "2a", 0, 0, 0], ["Ti", "4j", 0.5, 0, 0.3803], ["In", "2c", 0.5, 0.5, 0], ["In", "4j", 0.5, 0, 0.1243]], "relaxed_in": "r²SCAN", "before_relaxation": {"source": "a calculated one from the Alexandria database", "space_group": "Immm", "cell": {"a": 4.228, "b": 4.242, "c": 17.848}, "sites": [["Hf", "4i", 0, 0, 0.2476], ["Ti", "2a", 0, 0, 0], ["Ti", "4j", 0.5, 0, 0.3787], ["In", "2c", 0.5, 0.5, 0], ["In", "4j", 0.5, 0, 0.1235]]}}, "values": {"formation_energy_eV_per_atom": -0.226, "energy_above_hull_meV_per_atom": 13, "cohesive_energy_eV_per_atom": 4.47, "band_gap_eV": 0.0, "states_at_fermi_level_per_eV_per_atom": 0.51, "unenhanced_sommerfeld_coefficient_mJ_per_K2_per_mol_of_atoms": 1.19, "density_g_per_cm3": 8.76, "volume_Å3_per_atom": 20.03, "magnetic_order": "antiferromagnetic", "kind_of_order_is_decided_in_this_method": true, "net_moment_μB_per_formula_unit": 0.0, "formation_energy_with_spin_orbit_eV_per_atom": -0.229, "band_gap_with_spin_orbit_eV": 0.0, "states_at_fermi_level_with_spin_orbit_per_eV_per_atom": 0.51, "dimensions_of_bonding": 3, "is_polar": false, "nearest_neighbours_Å": {"Ti–Ti": 2.99, "Ti–In": 3.01, "Hf–Hf": 3.02}, "neighbours": {"Hf": "4 Hf at 3.02 Å, 4 In (2 at 3.04 and 2 at 3.12 Å) and 4 Ti (2 at 3.07 and 2 at 3.20 Å) [cuboctahedron]", "Ti1": "4 Ti at 2.99 Å and 8 In (4 at 3.01 and 4 at 3.07 Å) [cuboctahedron]", "Ti2": "2 Ti at 2.99 Å, 6 In (2 at 3.01 and 4 at 3.02 Å) and 4 Hf (2 at 3.07 and 2 at 3.20 Å) [cuboctahedron]", "In1": "8 Ti at 3.01 Å and 4 In at 3.04 Å [cuboctahedron]", "In2": "6 Ti (4 at 3.02 and 2 at 3.07 Å), 4 Hf (2 at 3.04 and 2 at 3.12 Å) and 2 In at 3.04 Å [cuboctahedron]"}, "lowest_mixture_of_other_formulas": [{"formula": "Hf3Ti2In3", "space_group": "P6_3/mcm", "share_of_atoms": 0.667, "formation_energy_eV_per_atom": -0.24, "structure_is_by_analogy": true}, {"formula": "Ti2In", "space_group": "I4/mmm", "share_of_atoms": 0.25, "formation_energy_eV_per_atom": -0.227, "structure_is_from": "OQMD"}, {"formula": "TiIn", "space_group": "P4/mmm", "share_of_atoms": 0.083, "formation_energy_eV_per_atom": -0.263, "structure_is_from": "the Materials Project"}], "energy_above_that_mixture_meV_per_atom": 13}, "run_times": {"relaxation_and_ground_state": ["The learned potential PET-MAD, first guess at the structure, which DFT may not use (8 atoms): 11 s on 4 vCPUs (AMD EPYC).", "r²SCAN single point, 8 runs (8 atoms): from 11 s (320 k-points, light settings) to 36 s (400 k-points, spin-polarised, light settings) on 4 vCPUs (AMD EPYC), summing to 3.2 min.", "r²SCAN single point, 12 runs (spin-polarised): from 16 s (16 atoms, 160 k-points, light settings) to 50 s (16 atoms, 200 k-points, light settings) on 16 vCPUs (AMD EPYC), summing to 5.7 min.", "r²SCAN relaxation, 2 runs (spin-polarised, 5 steps): 17 s (8 atoms, 243 k-points) and 34 s (16 atoms, 135 k-points) on 16 vCPUs (AMD EPYC).", "r²SCAN single point with band energies (16 atoms, 288 k-points, bands at 204 k-points, spin-polarised): 85 s on 16 vCPUs (AMD EPYC).", "r²SCAN single point with density of states (16 atoms, 80 k-points, 640-point k-mesh for the density of states, spin-polarised): 49 s on 16 vCPUs (Intel Xeon).", "r²SCAN+SOC single point with density of states (16 atoms, 80 k-points, 640-point k-mesh for the density of states): 3.9 min on 16 vCPUs (AMD EPYC).", "Together these used 3.6 vCPU-hours."]}}